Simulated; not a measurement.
{"property": "XPS core-level shifts at a defect", "host": "silicon", "formula": "Si", "space_group": "Fd-3m", "defect": "Ga on a site of Si next to In on a site of Si", "symbol": "Ga_Si–In_Si(0)", "charge": 0, "series": ["Core-level shifts of the host's atoms around a guest on a site of Si next to In on a site of Si in silicon"], "method": "Every value is calculated by DFT, and not measured, in the plane-wave PAW program VASP 6.6.1. The cell has 216 sites, on a lattice from r²SCAN in our DFT code, with one mean-value k-point, a cutoff of 410 eV, a finer grid for the density than usual and the PAW files Ga_d_GW, In_d and Si_GW. The start is the lowest state of this charge in an earlier search of many sites, shapes and spins, in r²SCAN and HSE06. Its relaxation is in the meta-GGA r²SCAN, as a closed shell. That state's bonds, charges and core levels are used to choose at most three atoms, within 5.5 Å of the defect. On that structure, r²SCAN, the screened hybrid HSE06 and the GGA PBEsol give each one's binding energy as the difference of two total energies (ΔSCF), without and with a whole core hole. Its electron leaves the cell, the valence electrons relax, and the atoms and the other core electrons are held. The hole has no spin, and there is no spin–orbit coupling. Such an energy holds a constant of the PAW file, so only its shift is given, from a reference in the same supercell. Our own code aligns each cell with the perfect one by its far atoms' core levels, and takes out the potential of a charged defect's images, as Kumagai and Oba's point charges (Phys. Rev. B 89, 195205) in the crystal's calculated static permittivity. The warm-ups start from neutral atoms' density, which in a charged cell draws a harmless warning from VASP's mixer (BRMIX).", "definitions": "A positive shift is to a higher binding energy. It's that between two peaks of one sample, with one Fermi level, in the limit of few defects. A defect that moves the Fermi level also moves all the peaks together, which isn't counted. A charged defect's own potential is counted, with no screening by free carriers or by a nearby defect of the other sign. The initial-state part is from the Kohn–Sham core level in the ground state, and the screening part is the rest, which is negative where the electrons screen the hole better than at the reference. The final state is the one that an SCF with a closed shell reached, and there are no satellites, widths or intensities. Few atoms lie beside a dilute defect, so a shift doesn't show that its peak could be seen. A small v is a vacancy.", "lab_check": "This method missed its lab check, whose mark was a mean miss of 25%. On 36 shifts of a host's atom with one or two known bonds changed, r²SCAN's mean miss was 0.63 eV, or 56% of the measured shifts' mean size (59% in HSE06 and 52% in PBEsol). Of the 34 that were measured at 0.3 eV or more, it gave 33 the right sign and 1 almost no shift, but it gave the smaller shift of Si–H in silicon the wrong sign. All are lines of O, C, Si, Ge or As, so no metal's line was checked, and none was measured at a lone defect in a bulk crystal. They are of the same bond at a surface, at an interface or in a film, where its strain, screening and charge differ. Our shift was too large in 13 of the 14 where our defect was charged (mostly O–H), and too small in 15 of the 22 where it was neutral. On 6 shifts between two forms of a guest, mostly in heavily doped or implanted samples, r²SCAN's mean miss was 2.55 eV (89%), with every sign right. Most of that miss is from two shifts in SiO₂ between forms of opposite charge, which it made about 2.5 times too large.", "known_error": "In our tests in r²SCAN, a cell about twice as large moved 35 shifts at 16 charged defects by a mean 0.02 eV (1.5% of their mean size) and at most 0.08, and 12 shifts at 6 neutral ones by a mean 0.04 eV (6%) and at most 0.15, at a deep defect in silicon. A cutoff of 600 eV with harder PAW files for the light elements moved 20 shifts by a mean 0.01 eV (0.7%). Like atoms' core levels in the perfect cells differ by up to 0.04 eV, and mostly by under 0.01, so a shift of under 0.1 eV means little. Searching 61 defects again, with three times the random moves, found a lower state at 7 of their 183 stable charges (4%).", "notes": ["With one k-point, atoms that should be alike beside a deep defect in silicon can differ in their places and shifts, and the most shifted of them is the one given. ", "In our tests on a few gas molecules, the frozen core of this PAW file for Si made Si 2p shifts about 10% larger than all-electron ΔSCF's in PySCF with bonds to F or Cl, and about 20% with bonds to O."], "lines": [{"line": "Ga 2p", "atom": "Ga1", "which": "the defect's own Ga", "neighbours_in_r²SCAN": "3 Si at 2.35 to 2.36 Å and 1 In at 2.89 Å", "against": "the line of Ga_Si(-1) in the same crystal", "no_value": {"r²SCAN": "With the core hole, the far atoms feel about half of the usual charge or less, by a rough test of ours. So unless a filled defect level is only polarised, the valence band may have given the defect much of an electron, leaving a hole spread over the cell, whose energy this cell can't give."}}, {"line": "In 3d", "atom": "In2", "which": "the defect's own In", "neighbours_in_r²SCAN": "3 Si at 2.51 Å and 1 Ga at 2.89 Å", "against": "the line of In_Si(-1) in the same crystal", "no_value": {"r²SCAN": "With the core hole, the far atoms feel about half of the usual charge or less, by a rough test of ours. So unless a filled defect level is only polarised, the valence band may have given the defect much of an electron, leaving a hole spread over the cell, whose energy this cell can't give."}}, {"line": "Si 2p", "atom": "Si6", "which": "the Si whose bonds the defect changes most, or one of several such, which is on or near a site of its own, 2.5 Å from the nearest part of the defect", "neighbours_in_r²SCAN": "3 Si at 2.32 to 2.36 Å and 1 In at 2.51 Å", "against": "the line of Si in the perfect crystal", "shift_eV": {"r²SCAN": -0.41, "HSE06": -0.4, "PBEsol": -0.37}, "agreement_between_methods": "The three methods agree on the sign. They span 0.04 eV, or 10% of their mean size.", "parts_in_r²SCAN_eV": {"initial_state": -0.32, "screening": -0.09}, "alignment_and_images_included_in_r²SCAN_eV": 0.01, "reference_sites_in_r²SCAN": [{"neighbours": "4 Si at 2.36 Å"}]}], "structure_in_r²SCAN": {"shape": "One Ga lies 0.37 Å from a 4-fold site of Si, with 3 Si at 2.35 to 2.36 Å and 1 In at 2.89 Å. One In lies on a 4-fold site of Si, with 3 Si at 2.51 Å and 1 Ga at 2.89 Å. Those two atoms are 2.89 Å apart.", "largest_force_eV_per_Å": 0.01, "triplet_above_the_closed_shell_at_this_structure_and_k_point_eV": 0.52, "nearest_and_most_shifted_atoms": {"columns": "atom, x, y and z (Å from the defect's middle), and initial-state shift (eV; Ga 2p, In 3d and Si 2p) from its own site in the perfect crystal, or for one of the defect's own atoms from its reference", "rows": ["Ga1 0.840 -0.826 -0.841 +1.05", "In2 -0.840 0.826 0.841 +0.97", "Si3 2.020 0.831 -2.020 -0.19", "Si4 -0.842 -2.002 -2.003 -0.15", "Si5 2.002 -2.000 0.842 -0.14", "Si6 -2.189 -0.798 2.190 -0.32", "Si7 0.808 2.171 2.175 -0.27", "Si8 -2.173 2.170 -0.808 -0.27", "Si9 3.341 -3.339 -0.601 +0.12", "Si10 0.600 -3.341 -3.343 +0.12", "Si11 3.355 -0.599 -3.356 +0.06", "Si12 -3.460 3.456 0.708 +0.10", "Si13 -0.708 3.457 3.462 +0.10", "Si14 -3.473 0.704 3.474 +0.05", "Si15 0.626 2.129 -3.382 -0.04", "Si16 3.383 2.129 -0.625 -0.04"]}, "references": {"Ga_Si(-1)": "One Ga lies on a 4-fold site of Si, with 4 Si at 2.38 Å.", "In_Si(-1)": "One In lies on a 4-fold site of Si, with 4 Si at 2.52 Å."}, "primitive_cell_Å": ["0.0000 2.7221 -2.7221", "-2.7221 -2.7221 0.0000", "0.0000 2.7221 2.7221"], "supercell_matrix": [[-3, -6, -3], [-3, 0, 3], [-3, 0, -3]], "nearest_image_Å": 16.3}, "run_times": ["r²SCAN relaxation in VASP, with core levels and a triplet's single point, 3 runs (216 atoms): 1,534 to 2,364 s each on 16 vCPUs (AMD EPYC, Intel Xeon).", "r²SCAN relaxation of the perfect cell in VASP, with core levels (216 atoms): 643 s on 16 vCPUs (AMD EPYC).", "r²SCAN single point in VASP, and its Bader charges in critic2 (216 atoms): 1,472 s on 16 vCPUs (AMD EPYC).", "r²SCAN single points without a core hole and with each, in VASP, from a semilocal warm-up, 4 runs (216 atoms): 589 to 3,147 s each on 16 vCPUs (AMD EPYC, Intel Xeon).", "HSE06 single point without a core hole, in VASP, from a semilocal warm-up, 2 runs (216 atoms): 1,165 to 2,084 s each on 16 vCPUs (AMD EPYC, Intel Xeon).", "HSE06 single point with a core hole, in VASP, from a semilocal warm-up, 2 runs (216 atoms): 1,392 to 2,190 s each on 16 vCPUs (AMD EPYC).", "PBEsol single points without a core hole and with each, in VASP, from a semilocal warm-up, 2 runs (216 atoms): 422 to 1,206 s each on 16 vCPUs (AMD EPYC, Intel Xeon).", "PBEsol single point without a core hole, in VASP, from a semilocal warm-up (216 atoms): 143 s on 16 vCPUs (Intel Xeon)."]}